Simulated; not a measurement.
{"formula": "Mn2(PO4)Cl", "space_group": "Pna2_1", "property": "vacancy", "of": {"defect": "O vacancy", "site": ["O", "4a", 0.2258, 0.0358, 0.355], "charge": 0}, "method": {"name": "r²SCAN+U (U = 1.7 eV on Mn) supercell, relaxed in a fixed cell", "program": "dft", "known_error": ""}, "notes": ["It is in an antiferromagnetic supercell of 128 atoms that repeats every 12.7 Å.", "With a U, the energy of elemental O has a shift that is fitted to measured formation enthalpies.", "In the compound the chemical potential of O is at most its element's, and wherever it is lower, the vacancy costs less by as much.", "Only the neutral defect was calculated, though in a crystal with a gap a charged one may cost less.", "An element's sites are numbered in the order in which the structure lists them.", "The remaining notes are on the crystal's structure and ground state.", "In our tests on oxides of divalent Mn or Ni, the gap in r²SCAN with a U was mostly too narrow, by up to 1.8 eV.", "r²SCAN+U can choose the wrong magnetic order, or give one to a crystal that really has none."], "caution": "Some of these results are doubtful; see the notes after them.", "structure": {"cell": {"a": 11.416, "b": 8.097, "c": 4.916}, "sites": [["Mn", "4a", 0.1201, 0.1043, 0], ["Mn", "4a", 0.1241, 0.6539, 0.0039], ["P", "4a", 0.1637, 0.878, 0.4544], ["O", "4a", 0.0444, 0.8756, 0.3015], ["O", "4a", 0.1494, 0.8782, 0.7645], ["O", "4a", 0.2258, 0.0358, 0.355], ["O", "4a", 0.2287, 0.7227, 0.3544], ["Cl", "4a", 0.066, 0.3788, 0.2637]], "relaxed_in": "r²SCAN+U (U = 1.7 eV on Mn)", "starting_structure": "a measured one from the Crystallography Open Database"}, "values": {"formation_energy_with_its_atom_put_in_its_element_eV": 4.76, "element_as": "O₂'s fitted energy", "change_of_net_moment_muB": 0.0}, "ground_state": {"method": "r²SCAN+U", "program": "dft", "energy_above_hull_meV_per_atom": 0, "magnetic_order": "antiferromagnetic"}, "notes_on_the_results": {"notes": ["Of the sites that DFT relaxed, the cheapest is O3.", "Relaxing moves the nearest atom, P, by 0.31 Å inwards. The distances that shorten by 0.4 Å or more, to under 3.6 Å, are 1 Mn–P from 3.30 to 2.65 Å and 1 Cl–O from 4.09 to 3.58 Å.", "The crystal's gap in r²SCAN+U is 4.19 eV, and the vacancy leaves 1.0 electrons in it, about 0.5 eV above the valence band.", "Taken as a simple anion's, the vacancy frees two electrons. A U can hold them on single atoms, so relaxations were started with them on chosen atoms, and with none chosen. In the lowest, no single atom with a U takes up much of them. Every start ended in that state. Other placements may be lower.", "A learned potential (PET-OMat) gave DFT its first guesses, and found no other low minimum by pushing the atoms around this vacancy. Also relaxed: O4, 0.07 eV higher (its largest move is O's 0.41 Å, its shortest new contact is Mn–P at 2.72 Å and its highest filled level lies about 0.4 eV above the valence band); O1, 0.14 eV higher (its largest move is P's 0.39 Å, its shortest new contact is Mn–P at 2.72 Å and its highest filled level lies about 0.6 eV above the valence band); O2, 0.22 eV higher (its largest move is P's 0.22 Å and its highest filled level lies about 0.4 eV above the valence band)."]}, "run_times": {"this_property": ["The learned potential PET-OMat, relaxations of a supercell with a vacancy (127 atoms, 4 defect positions): 2.3 min on 16 vCPUs (Intel Xeon).", "r²SCAN+U relaxation in a fixed cell, 13 runs (4 k-points, spin-polarised): from 1.7 min (127 atoms, 5 steps) to 6.5 min (127 atoms, 6 steps) on 16 vCPUs (Intel Xeon), summing to 54 min.", "r²SCAN+U single point (32 atoms, 16 k-points, spin-polarised): 52 s on 4 vCPUs (Intel Xeon).", "r²SCAN+U single point, 4 runs (spin-polarised): from 63 s (32 atoms, 64 k-points) to 9.1 min (127 atoms, 16 k-points) on 16 vCPUs (Intel Xeon), summing to 21 min.", "Together these used 21 vCPU-hours.", "Its runs, timed or not, include those on the perfect crystal, but not any shared ones behind its element's energy."]}}